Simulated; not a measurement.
{"formula": "Sc3RhIn2Al3", "space_group": "P-62m", "property": "optical response and colour of a metal", "method": {"name": "r²SCAN", "program": "dft", "known_error": "In our tests on 21 metals, its reflectance near 633 nm missed the measured one by 4 percentage points in the median, but by 19 to 28 in copper, TiN and AuAl₂, and in an earlier test by 38 in VN."}, "notes": ["The spectrum is that of independent particles, without local fields or spin–orbit coupling. The free electrons' damping isn't calculated, but taken as 0.1 eV. The transitions between bands are smeared by 0.1 eV, and their lifetimes, which would smooth peaks and dips, are left out.", "A reflectance is a flat surface's at normal incidence, and the colour is that of its mirror reflection in daylight. They and ε are means over polarisations. The film is free-standing and has that mean ε, and the sunlight is AM1.5G. The sphere is far smaller than the wavelength, and a value for a range is a mean over photon energy.", "The lowest plasmon is taken as the first energy at which ε₁ rises through zero with an ε₂ under 2, or under 5 if that zero is sharp. The strongest peak of energy loss can lie far higher. Over 8 eV ε₁ often grazes zero, so the plasmon can be many eV wide, and another zero could have counted. Its energy hasn't been tested against measurement."], "values": {"unscreened_plasma_energy_of_free_electrons_eV": 3.23, "least_unscreened_plasma_energy_over_polarisations_eV": 3.15, "polarisation_of_plasmon_and_onset": "none, as they are those of the mean ε", "lowest_plasmon_eV": 14.05, "interband_onset_eV": null, "reflectance_percent": {"450 nm": 45, "550 nm": 49, "633 nm": 54, "650 nm": 54}, "permittivity_at_633_nm": {"ε1": 0.65, "ε2": 20}, "interband_ε2": {"0.5 eV": 51, "0.75 eV": 35, "1 eV": 25, "1.25 eV": 21, "1.5 eV": 20, "2 eV": 19, "3 eV": 13, "5 eV": 9.1}, "colour_CIELAB": {"L*": 76, "a*": 2, "b*": 5, "C*": 5}, "sunlight_absorbed_by_an_opaque_piece_percent": 47, "daylight_through_a_10_nm_film_percent": 27, "width_of_hyperbolic_range_eV": 0.0, "absorption_of_a_small_sphere_in_water_um2_per_um3": {"400 to 700 nm": 15, "700 to 1350 nm": 5.6}, "mean_interband_ε2_from_800_to_2500_nm": 29}, "structure": {"cell": {"a": 6.914, "c": 4.22}, "sites": [["Sc", "3f", 0.3992, 0, 0], ["Rh", "1a", 0, 0, 0], ["In", "2d", "1/3", "2/3", 0.5], ["Al", "3g", 0.7738, 0, 0.5]], "relaxed_in": "r²SCAN", "starting_structure": "a calculated one from the Alexandria database"}, "ground_state": {"method": "r²SCAN", "program": "dft", "energy_above_hull_meV_per_atom": 37, "magnetic_order": "none"}, "notes_on_the_results": {"notes": ["The free electrons' plasma energy is 3.23 eV (3.3 across c and 3.1 along c). The mean ε₁ first rises through zero at 1.03 eV, but with an ε₂ of 26 that is too damped to count as a plasmon. The lowest zero that is sharp, or has little loss, is the plasmon at 14.05 eV.", "Up to 8 eV, the mean ε₂ of the transitions between bands has a local peak of 16 at 3.6 eV. It is already over 1 at 0.3 eV, the lowest energy that is looked at, so no onset is given. A clear window, in which it stays under 1 just above the plasmon, is looked for only where the plasmon lies under 5 eV.", "At 633 nm, by axis, ε is −3.0 + 21i across c and 7.9 + 18i along c. Depending on the polarisation, it reflects 57% across c and 47% along c, a contrast of 11 points by the unrounded values.", "The absorption of a small sphere of it in water has no strong, clear peak between 0.5 and 5 eV, but rises to 57 μm² per μm³ by 5 eV. The sphere's plasmon needs ε₁ near −3.5 and a small ε₂.", "From 1.76 eV to 2.74 eV, ε₁ is negative for one polarisation and positive for another, and that is the widest of several such stretches. But to count as hyperbolic it has to be larger in size than ε₂ in both, and no such range is 0.05 eV wide. Within that stretch it comes nearest at 2.16 eV, where ε is −3.0 + 18i across c and 4.8 + 15i along c."]}, "run_times": {"this_property": ["r²SCAN single point with independent-particle optics (9 atoms, 490 k-points, 114 bands, k·p interpolation between the k-points): 74 s on 4 vCPUs (AMD EPYC)."]}}